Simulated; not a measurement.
{"fragment": "H", "formula": "H", "covered_by": "CH3*, 10 in the cell, or 6.8 a nm²", "face": "θ-CuAl₂(001)", "about": "Part of a network of reactions for the thermal atomic layer deposition of CuAl2 on itself. The slab was cut from the crystal at rev-vdW-DF2's lattice (a = 6.044, c = 4.870 Å), and is 7.1 Å thick, with its lowest 55% of atoms held and Al outermost. In rev-vdW-DF2 it had the lowest surface energy of 29 endings of 9 low-index faces that aren't polar, each in its smallest cell, at chemical potentials midway between those of the film's equilibria with its two neighbouring solids. In rev-vdW-DF2's tests of this slab with Cl, CO and an adatom, a finer k-mesh than the energies' moved an energy of adsorption by up to 0.07 eV (5.8%), a wider cell (where the site was the same) by 0.02 eV (1.8%), and more held layers by 0.10 eV (8.0%), where the percentages are of those energies' mean size. The film is taken to be this form of the crystal, though it may grow in another, or be amorphous.", "method": "Plane-wave PAW DFT in our DFT code. rev-vdW-DF2 made the structures and vibrations, from starts that learned potentials proposed, and r²SCAN+rVV10, optB88-vdW and RPBE are single points on those structures. optB88-vdW is close kin to rev-vdW-DF2, so their agreement shows little. RPBE has no dispersion, so it binds large fragments too weakly, to the slab and to each other. A star marks what is adsorbed. Energies are electronic, with no zero-point energy unless they say so. PET-MAD ran with D3 dispersion. The slab is Al64Cu24, with its lowest 48 atoms held, in a cell of 1.46 nm² by 22.5 Å, with a dipole correction. Its k-mesh is 3×3 for structures and 3×3 for energies, which are extrapolated from a Gaussian smearing of 0.2 eV. Each energy had a search for lower electronic states. rev-vdW-DF2's also tested for a magnet, and the other methods have spin only where it found one. In a bond or a structure the slab's atoms are marked (s) and the layer's (l), and z is from the slab's highest atom under the layer alone. Atoms count as bonded within 1.22 times the sum of their covalent radii plus 0.1 Å, and hollows of different stacking aren't told apart. Wavenumbers are with the slab held still, so by the reduced mass the stretch of a bond to one of its atoms is too low, by up to about half where that atom is much the lighter. The layer is held still too, so the stretch of a heavy atom's bond to one of its light atoms can be several times too low. The layer's copies are spectators, and whatever the equation names is added to them. Every structure has that same count, which stay whole on the slab but are arranged anew, and its energy is taken against the layer alone, as its own search arranged it, which needn't be the lowest way. What is added can squeeze the spectators into the rest of a small cell, which can cost more than on a wide face at this coverage. Only a metal atom that is added, bare or in a complex, may bond to spectators, and not if one of its ligands is their like. Any other bond to one counts as another species, and so as another step. Whether such a layer would form, or last at a process's temperature, isn't tested here.", "the_layer_alone_in_rev-vdW-DF2": {"copies_by_their_bonds": {"C to 1 Al": 10}, "it_rebuilds_the_face": "It moves atoms of the slab by up to about 0.9 Å."}, "known_errors": ["Against 9 binding energies of H, O and small molecules on Ru, Rh and Ir, derived from measurements, the mean absolute error was 0.33 eV (29% of the mean size) in rev-vdW-DF2, 0.49 (43%) in r²SCAN+rVV10, 0.33 (29%) in optB88-vdW and 0.29 (25%) in RPBE. In rev-vdW-DF2, all of them were too strong. RPBE's error is mostly that of NH₃ and two alkanes, which it binds too weakly or not at all. In rev-vdW-DF2, 7 differences between them of over 0.2 eV (0.61 on average) were 25% off, and 100% had the right sign. So rev-vdW-DF2 missed our pass mark (0.2 eV and 25%, with differences under 50% off and 85% right in sign). Trends between faces are barely tested. No measured case had a halogen, a precursor or a large ligand, or was on Mo or a compound.", "That check is of clean faces. Among spectators only two values were checked, water's binding among O on Ru and CO's barrier to burning among O on Rh (with 0.44 of a layer, against the measured 0.5), and the mean absolute error was 0.18 eV (20% of the mean size) in rev-vdW-DF2, 0.33 (37%) in r²SCAN+rVV10, 0.18 (21%) in optB88-vdW and 0.27 (30%) in RPBE. These are too few for a pass.", "A lower arrangement may exist. A fragment that is no step's reactant has seldom had such a start.", "Of 161 random states and tops on covered faces, a search twice as long from another seed found one lower by over 0.1 eV for 29 (18%), by 1.12 eV at most, and only a higher one for 25. It found one for 1 of the 2 that had none.", "In 14 random cases with no spin in the narrower cells, VASP's r²SCAN+rVV10 gave the saddles' heights over their two ends within 0.008 eV of this program's on average (1.0% of their mean size), and 0.04 eV at worst."], "search": "The learned potential PET-MAD relaxed 64 starts, and then 32 changes to the lowest. Some were set aside, as a spectator rose out of contact with the slab (3 starts). Another learned potential relaxed the lowest again. DFT relaxed 5 of the proposed structures.", "reaction": "0.5 H2(g) → H*", "its_energy_eV": {"covered": {"rev-vdW-DF2": -0.14, "r²SCAN+rVV10": -0.26, "optB88-vdW": -0.16, "RPBE": 0.07, "range": "0.33 eV, 210% of their mean size (0.12 eV without RPBE)", "signs": "differ, but only by RPBE's"}, "clean": {"rev-vdW-DF2": -0.09, "r²SCAN+rVV10": -0.07, "optB88-vdW": -0.14, "RPBE": -0.03}}, "rise_from_the_clean_face_eV": {"rev-vdW-DF2": -0.05, "r²SCAN+rVV10": -0.19, "optB88-vdW": -0.02, "RPBE": 0.1, "range": "0.29 eV, of values near zero (0.17 eV without RPBE)", "signs": "differ, but only by RPBE's"}, "in_rev-vdW-DF2": {"bonded": "H to 2 Al", "bonded_on_the_clean_face": "H to 1 Al", "bonds_to_the_slab_Å": {"H1–Al(s)": [1.67, 1.83]}, "bader_charge_e": -0.81, "work_function_eV": {"the_layer_alone": 4.59, "with_it": 4.59}, "wavenumbers_cm-1": "550 792 1580", "to_the_nearest_spectators_Å": ["H1–H(l) 2.51", "H1–C(l) 2.75", "H1–C(l) 2.76"], "structure_Å": "H1 0.00 0.00 0.35; Al(s) 0.91 -0.88 -0.73; Al(s) -1.27 1.28 0.02; H(l) -0.56 -1.67 2.14; C(l) -1.71 1.42 1.97; C(l) 1.83 1.42 1.86"}, "notes_on_the_results": {"doubts": ["H*, with the layer, moves an atom of the slab by about 0.9 Å, so it doesn't simply lie on the face as that was cut."]}, "run_times": ["a search for a fragment's layers with the learned potential PET-MAD (168 atoms): 4,429 s on 16 vCPUs (AMD EPYC).", "anneals by molecular dynamics, and relaxations with a learned potential, and not DFT (128 atoms): 102 s on one shared H100.", "relaxations with a learned potential, and not DFT, 2 runs (128 to 129 atoms): 1 to 2 s each on one shared H100.", "rev-vdW-DF2 relaxation of a slab in our DFT code, 10 runs (128 to 129 atoms): 74 to 422 s each on 16 vCPUs (AMD EPYC, Intel Xeon).", "rev-vdW-DF2 single point on a slab in our DFT code, with a search for lower electronic states, 3 runs (128 to 129 atoms): 64 to 718 s each on 16 vCPUs (AMD EPYC, Intel Xeon).", "a search for a fragment's poses with the learned potential PET-MAD (89 atoms): 40 s on 16 vCPUs (AMD EPYC).", "a search for a fragment's poses among spectators with the learned potential PET-MAD (129 atoms): 345 s on 16 vCPUs (AMD EPYC).", "r²SCAN+rVV10 single point on a slab in our DFT code, with a search for lower electronic states, 2 runs (128 to 129 atoms): 112 to 336 s each on 16 vCPUs (AMD EPYC, Intel Xeon).", "optB88-vdW single point on a slab in our DFT code, with a search for lower electronic states, 2 runs (128 to 129 atoms): 55 to 137 s each on 16 vCPUs (AMD EPYC, Intel Xeon).", "RPBE single point on a slab in our DFT code, with a search for lower electronic states, 2 runs (128 to 129 atoms): 34 to 40 s each on 16 vCPUs (AMD EPYC).", "rev-vdW-DF2 force constants of an adsorbate by finite differences in our DFT code (129 atoms): 270 s on 16 vCPUs (Intel Xeon)."]}